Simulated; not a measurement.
{"formula": "AgMgMnCl6", "space_group": "P-31c", "property": "band gap", "method": {"name": "HSE06, without phonons or spin–orbit coupling", "program": "The DFT code, with its own PAW data", "known_error": "We have no test on such magnets, and in our tests on 44 magnetic insulators of 3d metals HSE06 missed the measured gap by 0.7 eV on average."}, "notes": ["HSE06 can hold up moments and open a false gap in a compound that is really a metal, as many with one d electron or a mixed valence are.", "The remaining notes are on the crystal's structure and ground state.", "r²SCAN+U can choose the wrong magnetic order, or give one to a crystal that really has none."], "caution": "The crystal's structure or ground state is in some doubt; see the notes after the results.", "structure": {"cell": {"a": 6.298, "c": 11.687}, "sites": [["Ag", "2b", 0, 0, 0], ["Mg", "2c", "1/3", "2/3", 0.25], ["Mn", "2d", "2/3", "1/3", 0.25], ["Cl", "12i", 0.0066, 0.3528, 0.6314]], "relaxed_in": "r²SCAN+U (U = 1.7 eV on Mn)", "starting_structure": "a calculated one from the Alexandria database"}, "values": {"band_gap_eV": 0.19, "gap_type": null, "least_direct_gap_eV": null, "sizes_of_the_largest_moments_within_atomic_spheres_μB": {"Mn": 4.16}}, "ground_state": {"method": "r²SCAN+U", "program": "dft", "energy_above_hull_meV_per_atom": 23, "band_gap_eV": 0.0, "magnetic_order": "ferromagnetic"}, "notes_on_the_results": {"notes": ["By itself the majority spin has a gap of 0.19 eV, and the minority spin one of 4.38.", "The band edges were sought over the whole zone, but the least direct gap wasn't.", "HSE06's state is the lowest that the DFT code found in a search among other orbitals, spin states and valences, in the ground state's cell and magnetic order.", "It lies 3.7 meV per atom below the state that HSE06 reaches without a search, which has no gap.", "Its electrons have less symmetry than the structure, which wasn't relaxed in that state.", "A distortion would probably widen the gap.", "The search can miss a lower state, and doesn't try orders of the charges or orbitals that need a larger cell.", "The gap is from a k-mesh of 48 points, and changes by under 1% on one of 144.", "The remaining notes are on the crystal's structure and ground state.", "The Mn ions lie on a symmetry axis and, by a rough count from the net moment, may have their d level partly filled. Uniform strains that split it led to no clearly lower state, but no run started from a Jahn–Teller distortion that alternates from ion to ion. So r²SCAN+U could have missed a gap that needs such a distortion, or an order of the orbitals or charges.", "The crystal comes out as a metal with its U, which suits insulators: a U favours moments, and an order of charges or orbitals that would open a gap can be missed."]}, "run_times": {"this_property": ["HSE06 single point (18 atoms, 48 k-points, spin-polarised): 1.7 min on 16 vCPUs (Intel Xeon).", "HSE06 search for a lower state of the electrons (18 atoms, 48 k-points, spin-polarised): 63 min on 16 vCPUs (Intel Xeon).", "HSE06 single point with a search for the band edges (18 atoms, 48 k-points, spin-polarised): 3.0 min on 16 vCPUs (Intel Xeon).", "HSE06 single point with a search for the band edges, on a denser k-mesh (18 atoms, 144 k-points, spin-polarised): 14 min on 16 vCPUs (Intel Xeon).", "Together these used 22 vCPU-hours."]}}